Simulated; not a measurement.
{"formula": "DyMoO4Br", "space_group": "P-1", "property": "band gap", "method": {"name": "HSE06, without phonons or spin–orbit coupling", "program": "our DFT code", "known_error": "In our tests on 25 oxides of early transition metals to which it gave 2 to 4 eV, HSE06 missed the measured gap, mostly an edge of absorption, by 0.4 eV on average, and was usually too wide."}, "notes": ["Real 4f levels can lie within the gap, and absorb light below it.", "Coordinates of k are in the reciprocal axes of the conventional cell.", "The remaining notes are on the crystal's structure and ground state.", "Dy is calculated as trivalent, with its 4f electrons held in the core, so their moment and levels are left out. Its PAW file is pslibrary's, regenerated with an added f projector that was set by agreement with VASP."], "caution": "The crystal's structure or ground state is in some doubt; see the notes after the results.", "structure": {"cell": {"a": 6.895, "b": 7.209, "c": 10.859, "alpha": 103.78, "beta": 107.73, "gamma": 94.25}, "sites": [["Dy", "2i", 0.1171, 0.3406, 0.2334], ["Dy", "2i", 0.157, 0.1112, 0.7321], ["Mo", "2i", 0.2279, 0.8151, 0.1335], ["Mo", "2i", 0.2723, 0.5898, 0.6269], ["O", "2i", 0.0956, 0.0127, 0.1814], ["O", "2i", 0.134, 0.639, 0.1997], ["O", "2i", 0.1563, 0.7855, 0.702], ["O", "2i", 0.1611, 0.7326, 0.9589], ["O", "2i", 0.1679, 0.5065, 0.4503], ["O", "2i", 0.2246, 0.4043, 0.6983], ["O", "2i", 0.462, 0.3462, 0.3311], ["O", "2i", 0.5046, 0.1205, 0.7946], ["Br", "2i", 0.2391, 0.0005, 0.4799], ["Br", "2i", 0.3136, 0.284, 0.0195]], "relaxed_in": "r²SCAN", "starting_structure": "a calculated one from the Materials Project"}, "values": {"band_gap_eV": 2.93, "gap_type": "indirect", "valence_top_at": "zone-boundary point k = (0, 0.5, −0.5)", "conduction_bottom_at": "zone-boundary point k = (0.5, 0, −0.5)", "least_direct_gap_eV": 3.23, "least_direct_gap_at": "zone-boundary point k = (0, 0.5, −0.5)"}, "ground_state": {"method": "r²SCAN", "program": "our DFT code", "energy_above_hull_meV_per_atom": 0, "band_gap_eV": 2.2, "magnetic_order_without_4f_moments": "none"}, "notes_on_the_results": {"notes": ["The remaining notes are on the crystal's structure and ground state.", "Learned potentials relaxed some other structures of this formula and put them higher, and DFT didn't calculate them, so one may still be lower."]}, "run_times": {"this_property": ["Our DFT code, HSE06 single point with band energies (28 atoms, 24 k-points, bands at 4 k-points): 5.8 min on 32 vCPUs (AMD EPYC)."]}}